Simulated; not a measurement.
{"formula": "NbOF3", "space_group": "Immm", "property": "relaxed structure and formation energy", "method": {"name": "r²SCAN+rVV10", "program": "dft", "known_error": "On layered crystals in our tests, it missed measured formation enthalpies by 0.08 eV per atom and volumes by 1.9% on average; but in 131 F-rich crystals, r²SCAN+rVV10, mostly without a U, made every volume smaller than the measured one, by 6% on average. Its competing phases and elements may have used any of our builds. Put on one zero, their energies agreed within 0.13 meV per atom in nine of ten, but about one magnetic run in fifty ended in another state."}, "notes": ["A learned potential took the relaxation's first steps, and DFT finished it. No distortion of lower symmetry was looked for, except any that an order of spins or orbitals brings, so the crystal may be unstable against one.", "The hull is built from a list of measured and predicted phases of these elements, in the same method. Most of those were relaxed by a learned potential and then loosely by DFT, which in a few left the potential's cell as it was.", "In our tests the cohesive energies of 22 transition metals missed by 0.4 eV per atom on average, and a compound carries its elements' errors in proportion.", "A label such as F1 counts that element's sites, in the structure's order.", "The formation energy is relative to bcc Nb, O₂ molecules and F₂ molecules.", "The gap of a halide in r²SCAN+rVV10 is typically 25 to 35% too narrow, by our tests."], "structure": {"cell": {"a": 3.825, "b": 4.063, "c": 8.119}, "sites": [["Nb", "2a", 0, 0, 0], ["O", "2b", 0, 0.5, 0.5], ["F", "2d", 0.5, 0, 0.5], ["F", "4i", 0, 0, 0.2316]], "relaxed_in": "r²SCAN+rVV10", "before_relaxation": {"source": "a calculated one from the Materials Project", "space_group": "Immm", "cell": {"a": 3.89, "b": 4.128, "c": 8.73}, "sites": [["Nb", "2a", 0, 0, 0], ["O", "2b", 0, 0.5, 0.5], ["F", "2d", 0.5, 0, 0.5], ["F", "4i", 0, 0, 0.2197]]}}, "values": {"formation_energy_eV_per_atom": -3.193, "energy_above_hull_meV_per_atom": 96, "cohesive_energy_eV_per_atom": 5.65, "band_gap_eV": 2.76, "gap_is_direct": false, "least_direct_gap_eV": 2.82, "density_g_per_cm3": 4.37, "volume_Å3_per_atom": 12.62, "magnetic_order": "none", "dimensions_of_bonding": 2, "is_polar": false, "nearest_neighbours_Å": {"Nb–F": 1.88, "Nb–O": 1.91}, "neighbours": {"Nb": "4 F (2 at 1.88 and 2 at 2.03 Å) and 2 O at 1.91 Å [NbF₄O₂ octahedron]", "O": "2 Nb at 1.91 Å (180° apart)", "F1": "2 Nb at 2.03 Å (180° apart)", "F2": "1 Nb at 1.88 Å"}, "shortest_distances_of_other_pairs_Å": {"Nb–Nb": 3.83}, "lowest_mixture_of_other_formulas": [{"formula": "NbF5", "space_group": "C2/m", "share_of_atoms": 0.6, "formation_energy_eV_per_atom": -3.36, "structure_is_from": "the Materials Project"}, {"formula": "NbO2F", "space_group": "P3_121", "share_of_atoms": 0.4, "formation_energy_eV_per_atom": -3.109, "structure_is_from": "our own calculations"}], "energy_above_that_mixture_meV_per_atom": 67}, "notes_on_the_results": {"notes": ["Through its 2 O and 4 F, Nb shares corners with 4 Nb (Nb–O/F–Nb 180°).", "The strongest bonds, judged by their lengths, form layers, and the shortest contact between those is F–F at 2.81 Å.", "The crystal lies 96 meV per atom above another structure of this formula, one from our own calculations in space group Cmcm. That structure has a formation energy of −3.289 eV per atom and 12.8 Å³ per atom, and is listed with 10 atoms in its primitive cell. On its own mesh of k-points, that structure's gap is 3.0 eV in r²SCAN+rVV10.", "No moments survive from a start with parallel spins.", "The band gap is indirect, from a point near k = (0.33, 0, 1) to Γ. The least direct gap lies at Γ. Here k is in the reciprocal axes of the conventional cell."]}, "run_times": {"relaxation_and_ground_state": ["The learned potential PET-MAD, first guess at the structure, which DFT may not use (5 atoms): 18 s on 4 vCPUs (Intel Xeon).", "r²SCAN+rVV10 single point (5 atoms, 128 k-points, spin-polarised): 7 s on 4 vCPUs (Intel Xeon).", "r²SCAN+rVV10 relaxation (5 atoms, 128 k-points, 7 steps): 9 s on 4 vCPUs (Intel Xeon).", "r²SCAN+rVV10 relaxation (5 atoms, 600 k-points, 2 steps): 7 s on 16 vCPUs (Intel Xeon).", "r²SCAN+rVV10 single point with band energies, 2 runs (5 atoms, 128 k-points): 5 s (bands at 13 k-points) and 8 s (bands at 173 k-points) on 4 vCPUs (Intel Xeon).", "Together these used 5.0 vCPU-minutes."]}}